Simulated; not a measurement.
{"material": "amorphous BeO on GaAs", "family": "amorphous insulators on silicon, germanium and other cubic channels", "design": {"channel": "GaAs", "host": "Be", "guest": null, "share": 0.5, "nitrogen": 0}, "what": "one periodic stack of amorphous BeO and GaAs(001), with two interfaces", "formula": "Be96Ga48As40O108", "method": "A stack is periodic, with two abrupt interfaces on GaAs(001), and has no native oxide, interlayer, hydrogen or fixed charge. Both of the channel's faces end in Ga. The insulator has just enough extra anions to take the electrons of the faces' cut bonds. The insulator was melted and quenched between the faces by the learned potential PET-MAD, with every mass set to 25 u, under restraints that keep the channel whole, its back bonds free of anions, the anions apart and the film unpolarised. Then r²SCAN relaxed it for up to about eight steps at one k-point, with the channel's inner planes held, and lined up the two sides by the potentials at their atoms. The insulator's edges are medians over 6 cells of the glass alone, which PET-MAD quenched and r²SCAN relaxed. They are from PBE0 with 1/ε∞ of exact exchange, in one snapshot of PET-MAD's zero-point and 300 K vibrations. The channel's edges are HSE06's at r²SCAN's lattice, with the valence edge raised as spin–orbit coupling raises r²SCAN's. The code is our DFT code, but for the channel's lattice and spin–orbit shift and the glass's ε∞, which are VASP's.", "check_against_measurements": {"summary": "This method failed its check, against internal photoemission from one group on 12 channels and photoemission from seven groups on silicon. Between channels, a change in the insulator's conduction edge over the channel's valence edge was 0.68 eV off (root mean square), where 0.5 was allowed and predicting no change gives 0.70. A change of insulator was 0.69 eV off for electrons, against 0.64, and 0.87 for holes, against 0.92. Without silica, both were about twice as far off as predicting no change. Against internal photoemission, the conduction edges of insulators other than silica lay 0.5 eV too low on silicon, on average, and 0.5 eV too high on germanium. Barriers for holes were 0.7 eV too high on average, and Al₂O₃'s and HfO₂'s on silicon 0.9 to 2.3 eV too high. Nine of the alloy channels weren't compared, SiGe among them. The channel's gap, which the barrier for electrons subtracts, is unchecked, as are the density, the permittivity and the bonds.", "properties": {}}, "caveats": ["The potential feels no long-range field, and it sets where the ions near the interface end up, and so the interface's dipole. Melting eight pairs again in r²SCAN moved their mean barriers by up to 0.7 eV, and the standard errors leave that out.", "A stack has a gap if r²SCAN gives it over 0.3 eV at its one k-point. The others are averaged in, and the mean is unsound if they are the majority.", "By our own rule, a cell is partly crystallised if its cations' strongest Bragg peak is over half a perfect crystal's. Glassy ones have 0.15 to 0.4 of it, and some lie between.", "The hybrid's gaps of these glasses can miss those of real films by about 2 eV either way. Silica's is 9.9 eV against a measured 8.9 (Afanas'ev and Stesmans, 2000)."], "this_stack": {"electron_barrier_ev": 2.995, "hole_barrier_ev": 4.109, "r2scan_gap_at_one_k_point_ev": 1.865}, "mean_of_all_stacks": {"electron_barrier_ev": 3.435, "hole_barrier_ev": 3.668, "percent_with_a_gap": 100.0}, "partly_crystallised": false, "strongest_bragg_peak_of_the_cations": 0.132, "mean_atom_of_the_channel_faces": {"bonds_to_insulator_anions": 2.062, "bonds_to_insulator_cations": 0.188, "bonds_along_the_face": 0.0, "share_with_under_four_bonds": 0.0}, "largest_force_left_ev_angstrom": 0.042, "quench_ps": 14.7, "structure_from_learned_potential": {"lattice_angstrom": [[11.336, 0.0, 0.0], [0.0, 11.336, 0.0], [0.0, 0.0, 30.942]], "sites_fractional": [["Ga", 0.9802, 0.0043, 0.451], ["Ga", 0.2731, 0.2557, 0.453], ["Ga", 0.034, 0.5014, 0.4629], ["Ga", 0.2738, 0.8047, 0.4658], ["Ga", 0.4981, 0.0048, 0.4477], ["Ga", 0.7297, 0.2278, 0.4633], ["Ga", 0.4797, 0.4873, 0.4499], ["Ga", 0.7888, 0.7686, 0.4544], ["As", 0.133, 0.3733, 0.4116], ["As", 0.3853, 0.1355, 0.4039], ["As", 0.1302, 0.8877, 0.4134], ["As", 0.3678, 0.644, 0.4158], ["As", 0.632, 0.3752, 0.4138], ["As", 0.8657, 0.1387, 0.4107], ["As", 0.6332, 0.8705, 0.412], ["As", 0.9001, 0.6264, 0.4138], ["Ga", 0.0027, 0.2561, 0.366], ["Ga", 0.2531, 0.0054, 0.3652], ["Ga", 0.0076, 0.7562, 0.3665], ["Ga", 0.2522, 0.506, 0.3672], ["Ga", 0.5119, 0.2601, 0.3634], ["Ga", 0.7493, 0.0012, 0.3657], ["Ga", 0.5016, 0.7506, 0.3667], ["Ga", 0.7602, 0.506, 0.3689], ["As", 0.125, 0.125, 0.3206], ["As", 0.375, 0.375, 0.3206], ["As", 0.125, 0.625, 0.3206], ["As", 0.375, 0.875, 0.3206], ["As", 0.625, 0.125, 0.3206], ["As", 0.875, 0.375, 0.3206], ["As", 0.625, 0.625, 0.3206], ["As", 0.875, 0.875, 0.3206], ["Ga", 0.0, 0.0, 0.2748], ["Ga", 0.25, 0.25, 0.2748], ["Ga", 0.0, 0.5, 0.2748], ["Ga", 0.25, 0.75, 0.2748], ["Ga", 0.5, 0.0, 0.2748], ["Ga", 0.75, 0.25, 0.2748], ["Ga", 0.5, 0.5, 0.2748], ["Ga", 0.75, 0.75, 0.2748], ["As", 0.125, 0.375, 0.229], ["As", 0.375, 0.125, 0.229], ["As", 0.125, 0.875, 0.229], ["As", 0.375, 0.625, 0.229], ["As", 0.625, 0.375, 0.229], ["As", 0.875, 0.125, 0.229], ["As", 0.625, 0.875, 0.229], ["As", 0.875, 0.625, 0.229], ["Ga", 0.0, 0.25, 0.1832], ["Ga", 0.25, 0.0, 0.1832], ["Ga", 0.0, 0.75, 0.1832], ["Ga", 0.25, 0.5, 0.1832], ["Ga", 0.5, 0.25, 0.1832], ["Ga", 0.75, 0.0, 0.1832], ["Ga", 0.5, 0.75, 0.1832], ["Ga", 0.75, 0.5, 0.1832], ["As", 0.125, 0.125, 0.1374], ["As", 0.375, 0.375, 0.1374], ["As", 0.125, 0.625, 0.1374], ["As", 0.375, 0.875, 0.1374], ["As", 0.625, 0.125, 0.1374], ["As", 0.875, 0.375, 0.1374], ["As", 0.625, 0.625, 0.1374], ["As", 0.875, 0.875, 0.1374], ["Ga", 0.002, 0.9978, 0.0897], ["Ga", 0.2492, 0.2517, 0.0912], ["Ga", 0.992, 0.505, 0.0921], ["Ga", 0.2545, 0.7506, 0.0911], ["Ga", 0.5048, 0.9972, 0.0912], ["Ga", 0.7596, 0.2392, 0.0913], ["Ga", 0.4984, 0.5023, 0.0922], ["Ga", 0.7482, 0.7531, 0.0872], ["As", 0.1166, 0.3805, 0.0479], ["As", 0.3878, 0.1318, 0.0472], ["As", 0.1325, 0.8763, 0.0449], ["As", 0.3863, 0.6329, 0.0446], ["As", 0.6299, 0.3713, 0.0525], ["As", 0.8754, 0.1129, 0.0398], ["As", 0.616, 0.8755, 0.0395], ["As", 0.8709, 0.6203, 0.0401], ["Ga", 0.9773, 0.2748, 0.0009], ["Ga", 0.2788, 0.9978, 0.0033], ["Ga", 0.0235, 0.7319, 0.9998], ["Ga", 0.231, 0.5283, 0.0083], ["Ga", 0.5312, 0.2424, 0.0021], ["Ga", 0.7139, 0.0126, 0.9879], ["Ga", 0.4834, 0.7605, 0.9844], ["Ga", 0.749, 0.4682, 0.9991], ["O", 0.8503, 0.1543, 0.919], ["Be", 0.3198, 0.0358, 0.5142], ["O", 0.1558, 0.4021, 0.592], ["O", 0.8824, 0.3311, 0.7281], ["O", 0.0599, 0.2148, 0.5523], ["Be", 0.1051, 0.9344, 0.6352], ["O", 0.0664, 0.236, 0.8697], ["O", 0.2854, 0.012, 0.8707], ["Be", 0.5272, 0.7848, 0.5813], ["Be", 0.0523, 0.8895, 0.9269], ["Be", 0.2377, 0.3565, 0.6288], ["O", 0.0029, 0.5721, 0.6247], ["O", 0.3798, 0.7049, 0.9392], ["Be", 0.5255, 0.4358, 0.9406], ["O", 0.7231, 0.2935, 0.6046], ["Be", 0.8121, 0.676, 0.7232], ["O", 0.6695, 0.3366, 0.6916], ["O", 0.8928, 0.8795, 0.4765], ["Be", 0.6101, 0.123, 0.831], ["O", 0.0231, 0.4568, 0.7837], ["Be", 0.1401, 0.3733, 0.7908], ["O", 0.5584, 0.5304, 0.5006], ["Be", 0.1352, 0.528, 0.6172], ["O", 0.86, 0.1209, 0.5859], ["Be", 0.5472, 0.9939, 0.7499], ["Be", 0.9713, 0.5491, 0.8817], ["Be", 0.6834, 0.5015, 0.6809], ["Be", 0.7888, 0.58, 0.8784], ["Be", 0.3454, 0.3814, 0.9316], ["Be", 0.2066, 0.9984, 0.9134], ["Be", 0.4642, 0.5146, 0.8579], ["O", 0.6926, 0.4278, 0.8036], ["O", 0.056, 0.0205, 0.9056], ["O", 0.7282, 0.7093, 0.5043], ["O", 0.9599, 0.8217, 0.9562], ["O", 0.6013, 0.8294, 0.867], ["O", 0.369, 0.9339, 0.4768], ["O", 0.9108, 0.4242, 0.4838], ["Be", 0.1938, 0.2019, 0.9442], ["Be", 0.6229, 0.6366, 0.5187], ["O", 0.9643, 0.057, 0.8299], ["O", 0.3647, 0.5405, 0.7179], ["Be", 0.4833, 0.2077, 0.763], ["O", 0.593, 0.5175, 0.7209], ["Be", 0.5883, 0.7547, 0.7656], ["O", 0.027, 0.8438, 0.5529], ["O", 0.313, 0.7074, 0.6733], ["Be", 0.1409, 0.1158, 0.5293], ["Be", 0.8918, 0.8726, 0.6719], ["Be", 0.7821, 0.2278, 0.9536], ["O", 0.3764, 0.8887, 0.9778], ["Be", 0.9394, 0.8489, 0.5903], ["Be", 0.3003, 0.8122, 0.9454], ["O", 0.7058, 0.7746, 0.7284], ["Be", 0.6473, 0.8674, 0.69], ["O", 0.7127, 0.9632, 0.9292], ["O", 0.6359, 0.5074, 0.9567], ["Be", 0.6401, 0.8501, 0.9136], ["O", 0.6609, 0.6048, 0.8812], ["Be", 0.7142, 0.8988, 0.759], ["Be", 0.0454, 0.7475, 0.7276], ["Be", 0.0569, 0.7581, 0.8494], ["O", 0.1562, 0.5434, 0.5039], ["O", 0.2178, 0.6315, 0.5917], ["Be", 0.135, 0.2076, 0.7365], ["Be", 0.4335, 0.7713, 0.6927], ["Be", 0.2464, 0.9416, 0.8326], ["O", 0.7673, 0.1536, 0.6714], ["Be", 0.4832, 0.47, 0.5366], ["Be", 0.0204, 0.9594, 0.8595], ["O", 0.4073, 0.5226, 0.6252], ["O", 0.8652, 0.4951, 0.8487], ["Be", 0.7489, 0.1907, 0.5652], ["O", 0.8265, 0.9355, 0.7831], ["O", 0.4403, 0.462, 0.903], ["O", 0.5043, 0.046, 0.844], ["O", 0.5805, 0.2241, 0.7983], ["Be", 0.9166, 0.7574, 0.9154], ["O", 0.7482, 0.8992, 0.6542], ["Be", 0.583, 0.2723, 0.589], ["O", 0.0718, 0.4685, 0.9005], ["Be", 0.9767, 0.3328, 0.6871], ["O", 0.6385, 0.5196, 0.6334], ["O", 0.6604, 0.9904, 0.7213], ["O", 0.2244, 0.7704, 0.5211], ["Be", 0.835, 0.0259, 0.8196], ["O", 0.9186, 0.2963, 0.6437], ["O", 0.0768, 0.2439, 0.78], ["O", 0.8818, 0.2785, 0.8139], ["O", 0.0474, 0.8661, 0.7502], ["Be", 0.7819, 0.2678, 0.7033], ["Be", 0.9911, 0.1953, 0.8282], ["O", 0.8085, 0.6124, 0.5784], ["O", 0.9808, 0.8835, 0.6346], ["Be", 0.8449, 0.349, 0.6078], ["O", 0.9346, 0.7244, 0.6981], ["Be", 0.3488, 0.3501, 0.8298], ["O", 0.1459, 0.6534, 0.7374], ["O", 0.4471, 0.6477, 0.8554], ["O", 0.2276, 0.1223, 0.7209], ["O", 0.6051, 0.1198, 0.4747], ["Be", 0.5059, 0.0392, 0.5775], ["Be", 0.1608, 0.521, 0.8603], ["O", 0.4022, 0.0349, 0.6166], ["Be", 0.3346, 0.551, 0.6658], ["Be", 0.9544, 0.1317, 0.5497], ["O", 0.5818, 0.9151, 0.5902], ["Be", 0.8722, 0.3646, 0.523], ["Be", 0.7712, 0.7285, 0.5526], ["Be", 0.2701, 0.6525, 0.7181], ["O", 0.6041, 0.6778, 0.5678], ["O", 0.2036, 0.8637, 0.6093], ["O", 0.2398, 0.0822, 0.9544], ["Be", 0.0923, 0.3333, 0.9083], ["Be", 0.5247, 0.4669, 0.6141], ["Be", 0.6856, 0.5977, 0.5981], ["Be", 0.2016, 0.1576, 0.6703], ["Be", 0.9176, 0.5417, 0.589], ["O", 0.3521, 0.393, 0.4756], ["O", 0.5135, 0.8624, 0.6728], ["O", 0.6184, 0.7491, 0.9481], ["O", 0.2322, 0.6057, 0.8883], ["O", 0.4723, 0.7245, 0.737], ["Be", 0.8609, 0.1719, 0.6333], ["O", 0.4608, 0.3292, 0.9606], ["O", 0.1262, 0.6251, 0.9752], ["O", 0.451, 0.3274, 0.7379], ["Be", 0.7633, 0.062, 0.8978], ["Be", 0.1976, 0.6465, 0.5386], ["O", 0.0175, 0.4855, 0.7028], ["O", 0.968, 0.8308, 0.8775], ["O", 0.5301, 0.3909, 0.5717], ["O", 0.1867, 0.8636, 0.9284], ["Be", 0.7681, 0.0214, 0.6905], ["Be", 0.3617, 0.6448, 0.8947], ["Be", 0.4663, 0.9044, 0.6279], ["Be", 0.5621, 0.922, 0.8351], ["Be", 0.2575, 0.0044, 0.6041], ["Be", 0.9578, 0.9098, 0.5194], ["O", 0.5824, 0.8951, 0.7842], ["O", 0.2158, 0.4023, 0.8331], ["O", 0.2162, 0.4724, 0.6604], ["O", 0.2596, 0.4632, 0.9565], ["Be", 0.9272, 0.9349, 0.7493], ["O", 0.5306, 0.2285, 0.6344], ["O", 0.0582, 0.2395, 0.9489], ["Be", 0.1746, 0.552, 0.9313], ["O", 0.0401, 0.6232, 0.8398], ["O", 0.1289, 0.8671, 0.8312], ["Be", 0.554, 0.1253, 0.5198], ["Be", 0.0971, 0.5235, 0.7462], ["Be", 0.167, 0.8689, 0.5568], ["O", 0.73, 0.0713, 0.8482], ["Be", 0.278, 0.4779, 0.5057], ["Be", 0.5813, 0.6917, 0.8498], ["Be", 0.3351, 0.5625, 0.5864], ["Be", 0.1483, 0.4064, 0.6976], ["O", 0.328, 0.2171, 0.8361], ["Be", 0.2106, 0.2593, 0.8615], ["O", 0.2081, 0.4136, 0.7456], ["Be", 0.1422, 0.8976, 0.7817], ["Be", 0.9939, 0.149, 0.9103], ["O", 0.8398, 0.3432, 0.9739], ["Be", 0.9549, 0.3196, 0.7746], ["Be", 0.0542, 0.3345, 0.5734], ["O", 0.6154, 0.1486, 0.5628], ["O", 0.6637, 0.1702, 0.9731], ["O", 0.9996, 0.0435, 0.5117], ["Be", 0.6373, 0.6245, 0.9295], ["O", 0.9205, 0.4053, 0.5703], ["O", 0.8928, 0.9779, 0.705], ["O", 0.4465, 0.0827, 0.7488], ["O", 0.6278, 0.663, 0.7998], ["Be", 0.6568, 0.2451, 0.6519], ["O", 0.3596, 0.5285, 0.5403], ["Be", 0.7157, 0.9, 0.6056], ["O", 0.791, 0.2524, 0.5191], ["O", 0.2177, 0.0067, 0.551], ["O", 0.8426, 0.5817, 0.7666], ["O", 0.2354, 0.147, 0.4937], ["Be", 0.7075, 0.5596, 0.7885], ["O", 0.1636, 0.0552, 0.6392], ["O", 0.262, 0.9614, 0.7827], ["O", 0.4096, 0.7889, 0.6022], ["O", 0.808, 0.8472, 0.5738], ["Be", 0.8805, 0.4832, 0.7279], ["Be", 0.5658, 0.3846, 0.72], ["Be", 0.5779, 0.3588, 0.8086], ["Be", 0.4087, 0.1707, 0.6352], ["Be", 0.3802, 0.0968, 0.8522], ["Be", 0.4876, 0.5936, 0.7313], ["O", 0.4418, 0.0684, 0.5336], ["Be", 0.345, 0.4153, 0.7378], ["O", 0.8829, 0.6297, 0.9091], ["O", 0.4604, 0.4201, 0.8207], ["O", 0.1006, 0.2745, 0.6924], ["Be", 0.2834, 0.754, 0.6196], ["O", 0.2434, 0.2902, 0.9105], ["Be", 0.9485, 0.5931, 0.6716], ["O", 0.2948, 0.2414, 0.6434], ["Be", 0.8077, 0.3847, 0.8254], ["Be", 0.3114, 0.0539, 0.7505], ["O", 0.812, 0.5503, 0.6889], ["Be", 0.9444, 0.552, 0.8087]]}, "structure_after_r2scan": {"lattice_angstrom": [[11.336, 0.0, 0.0], [0.0, 11.336, 0.0], [0.0, 0.0, 30.942]], "sites_fractional": [["Ga", 0.9731, 0.9974, 0.4511], ["Ga", 0.2673, 0.2479, 0.4541], ["Ga", 0.0249, 0.4951, 0.4635], ["Ga", 0.2663, 0.7965, 0.467], ["Ga", 0.4905, 0.9977, 0.4488], ["Ga", 0.7195, 0.2204, 0.464], ["Ga", 0.4731, 0.479, 0.4501], ["Ga", 0.7801, 0.7622, 0.4553], ["As", 0.128, 0.3683, 0.4127], ["As", 0.3807, 0.1305, 0.4047], ["As", 0.1254, 0.8832, 0.4143], ["As", 0.3642, 0.639, 0.4167], ["As", 0.6272, 0.3702, 0.4143], ["As", 0.8602, 0.1346, 0.4117], ["As", 0.6282, 0.8668, 0.4128], ["As", 0.8952, 0.6226, 0.4146], ["Ga", 0.9988, 0.252, 0.3664], ["Ga", 0.2488, 0.0013, 0.3655], ["Ga", 0.0041, 0.7527, 0.3668], ["Ga", 0.2485, 0.5022, 0.3678], ["Ga", 0.5078, 0.2559, 0.3637], ["Ga", 0.746, 0.9977, 0.366], ["Ga", 0.4982, 0.7471, 0.3669], ["Ga", 0.7565, 0.5028, 0.3691], ["As", 0.125, 0.125, 0.3206], ["As", 0.375, 0.375, 0.3206], ["As", 0.125, 0.625, 0.3206], ["As", 0.375, 0.875, 0.3206], ["As", 0.625, 0.125, 0.3206], ["As", 0.875, 0.375, 0.3206], ["As", 0.625, 0.625, 0.3206], ["As", 0.875, 0.875, 0.3206], ["Ga", 0.0, 0.0, 0.2748], ["Ga", 0.25, 0.25, 0.2748], ["Ga", 0.0, 0.5, 0.2748], ["Ga", 0.25, 0.75, 0.2748], ["Ga", 0.5, 0.0, 0.2748], ["Ga", 0.75, 0.25, 0.2748], ["Ga", 0.5, 0.5, 0.2748], ["Ga", 0.75, 0.75, 0.2748], ["As", 0.125, 0.375, 0.229], ["As", 0.375, 0.125, 0.229], ["As", 0.125, 0.875, 0.229], ["As", 0.375, 0.625, 0.229], ["As", 0.625, 0.375, 0.229], ["As", 0.875, 0.125, 0.229], ["As", 0.625, 0.875, 0.229], ["As", 0.875, 0.625, 0.229], ["Ga", 0.0, 0.25, 0.1832], ["Ga", 0.25, 0.0, 0.1832], ["Ga", 0.0, 0.75, 0.1832], ["Ga", 0.25, 0.5, 0.1832], ["Ga", 0.5, 0.25, 0.1832], ["Ga", 0.75, 0.0, 0.1832], ["Ga", 0.5, 0.75, 0.1832], ["Ga", 0.75, 0.5, 0.1832], ["As", 0.125, 0.125, 0.1374], ["As", 0.375, 0.375, 0.1374], ["As", 0.125, 0.625, 0.1374], ["As", 0.375, 0.875, 0.1374], ["As", 0.625, 0.125, 0.1374], ["As", 0.875, 0.375, 0.1374], ["As", 0.625, 0.625, 0.1374], ["As", 0.875, 0.875, 0.1374], ["Ga", 0.0019, 0.9962, 0.0902], ["Ga", 0.2486, 0.2512, 0.0918], ["Ga", 0.9918, 0.5038, 0.092], ["Ga", 0.254, 0.7497, 0.0912], ["Ga", 0.5048, 0.9957, 0.0919], ["Ga", 0.759, 0.2386, 0.0917], ["Ga", 0.4985, 0.5018, 0.0926], ["Ga", 0.7476, 0.7521, 0.0877], ["As", 0.1143, 0.3753, 0.0481], ["As", 0.3834, 0.1277, 0.0487], ["As", 0.1273, 0.8709, 0.0451], ["As", 0.3829, 0.628, 0.0447], ["As", 0.6254, 0.3675, 0.0535], ["As", 0.8714, 0.1081, 0.0407], ["As", 0.6131, 0.8706, 0.0408], ["As", 0.8649, 0.6151, 0.0407], ["Ga", 0.9705, 0.2707, 0.0027], ["Ga", 0.2739, 0.9929, 0.0052], ["Ga", 0.017, 0.7229, 0.0008], ["Ga", 0.2274, 0.5225, 0.0087], ["Ga", 0.525, 0.2366, 0.0045], ["Ga", 0.7087, 0.0077, 0.9896], ["Ga", 0.4768, 0.7549, 0.9865], ["Ga", 0.7422, 0.4634, 0.9999], ["O", 0.8397, 0.1477, 0.9211], ["Be", 0.31, 0.0273, 0.5148], ["O", 0.1434, 0.392, 0.5937], ["O", 0.8649, 0.3178, 0.7301], ["O", 0.0504, 0.205, 0.5536], ["Be", 0.0919, 0.9215, 0.6359], ["O", 0.0557, 0.2253, 0.8714], ["O", 0.2712, 0.0065, 0.8723], ["Be", 0.513, 0.7716, 0.5823], ["Be", 0.0491, 0.8896, 0.9351], ["Be", 0.2243, 0.3458, 0.6305], ["O", 0.9877, 0.5607, 0.6265], ["O", 0.3708, 0.7008, 0.9403], ["Be", 0.5192, 0.4237, 0.9413], ["O", 0.711, 0.2809, 0.6066], ["Be", 0.7971, 0.6653, 0.7257], ["O", 0.6496, 0.3128, 0.695], ["O", 0.8843, 0.8732, 0.4772], ["Be", 0.5954, 0.1157, 0.832], ["O", 0.007, 0.4443, 0.7856], ["Be", 0.124, 0.3619, 0.7924], ["O", 0.5498, 0.5186, 0.5016], ["Be", 0.1203, 0.5171, 0.6187], ["O", 0.8494, 0.1101, 0.5865], ["Be", 0.5305, 0.9817, 0.7506], ["Be", 0.9616, 0.5395, 0.8839], ["Be", 0.6657, 0.5014, 0.6814], ["Be", 0.7807, 0.5718, 0.8818], ["Be", 0.3395, 0.3716, 0.9323], ["Be", 0.1984, 0.9935, 0.9157], ["Be", 0.4509, 0.504, 0.8586], ["O", 0.6786, 0.4184, 0.8077], ["O", 0.0424, 0.0101, 0.9091], ["O", 0.718, 0.7006, 0.5052], ["O", 0.9532, 0.8141, 0.957], ["O", 0.5877, 0.8227, 0.8687], ["O", 0.3617, 0.9255, 0.4782], ["O", 0.903, 0.4197, 0.4862], ["Be", 0.1854, 0.197, 0.9464], ["Be", 0.6129, 0.6259, 0.5191], ["O", 0.9484, 0.0464, 0.8336], ["O", 0.347, 0.5283, 0.7199], ["Be", 0.4676, 0.1966, 0.7634], ["O", 0.5738, 0.5031, 0.7201], ["Be", 0.5741, 0.7422, 0.7671], ["O", 0.0147, 0.8354, 0.554], ["O", 0.2982, 0.6944, 0.675], ["Be", 0.1303, 0.1065, 0.5294], ["Be", 0.8783, 0.8597, 0.6734], ["Be", 0.7742, 0.2227, 0.956], ["O", 0.3725, 0.8849, 0.9799], ["Be", 0.9267, 0.8383, 0.5914], ["Be", 0.2952, 0.8091, 0.948], ["O", 0.6909, 0.7631, 0.7305], ["Be", 0.6322, 0.8548, 0.6916], ["O", 0.7011, 0.9576, 0.9308], ["O", 0.6268, 0.4997, 0.9577], ["Be", 0.6294, 0.8441, 0.9151], ["O", 0.6543, 0.6016, 0.8833], ["Be", 0.6978, 0.8891, 0.7608], ["Be", 0.0291, 0.7358, 0.7303], ["Be", 0.0358, 0.7494, 0.8493], ["O", 0.1479, 0.5348, 0.5053], ["O", 0.2054, 0.6197, 0.5929], ["Be", 0.1184, 0.1958, 0.7378], ["Be", 0.4183, 0.7576, 0.6944], ["Be", 0.23, 0.9337, 0.8349], ["O", 0.7547, 0.1384, 0.6723], ["Be", 0.4723, 0.4566, 0.5365], ["Be", 0.0004, 0.9477, 0.8636], ["O", 0.3904, 0.5039, 0.6271], ["O", 0.8534, 0.4847, 0.8517], ["Be", 0.7387, 0.18, 0.5655], ["O", 0.8086, 0.9285, 0.7851], ["O", 0.4374, 0.4424, 0.9024], ["O", 0.4899, 0.0376, 0.8448], ["O", 0.5646, 0.2156, 0.7988], ["Be", 0.9065, 0.7515, 0.9159], ["O", 0.7337, 0.8849, 0.6561], ["Be", 0.572, 0.2598, 0.5898], ["O", 0.0631, 0.4601, 0.9024], ["Be", 0.9589, 0.3188, 0.6889], ["O", 0.6231, 0.5108, 0.6341], ["O", 0.6452, 0.9786, 0.7226], ["O", 0.2141, 0.7616, 0.5226], ["Be", 0.8191, 0.017, 0.8221], ["O", 0.9044, 0.285, 0.6452], ["O", 0.0614, 0.2317, 0.7817], ["O", 0.8677, 0.2679, 0.8166], ["O", 0.0293, 0.8525, 0.7546], ["Be", 0.7639, 0.2505, 0.7062], ["Be", 0.9773, 0.1843, 0.8307], ["O", 0.7947, 0.5989, 0.5786], ["O", 0.968, 0.8696, 0.6363], ["Be", 0.8323, 0.3382, 0.6092], ["O", 0.9194, 0.7122, 0.7005], ["Be", 0.3338, 0.3426, 0.8298], ["O", 0.1289, 0.6412, 0.7396], ["O", 0.4383, 0.6373, 0.8579], ["O", 0.2114, 0.1106, 0.7222], ["O", 0.5956, 0.1126, 0.4763], ["Be", 0.4935, 0.0271, 0.5788], ["Be", 0.1499, 0.514, 0.8611], ["O", 0.3883, 0.0221, 0.6181], ["Be", 0.3184, 0.5387, 0.6674], ["Be", 0.9451, 0.1215, 0.5507], ["O", 0.5679, 0.9022, 0.5921], ["Be", 0.861, 0.3566, 0.524], ["Be", 0.7635, 0.717, 0.5528], ["Be", 0.2518, 0.6391, 0.7194], ["O", 0.5886, 0.6652, 0.5681], ["O", 0.1906, 0.852, 0.6101], ["O", 0.2307, 0.0772, 0.9564], ["Be", 0.0827, 0.3253, 0.9095], ["Be", 0.5103, 0.4538, 0.6148], ["Be", 0.671, 0.5858, 0.5976], ["Be", 0.1871, 0.1448, 0.6713], ["Be", 0.9049, 0.5301, 0.5896], ["O", 0.3471, 0.385, 0.477], ["O", 0.4984, 0.8497, 0.6749], ["O", 0.6098, 0.7427, 0.9498], ["O", 0.223, 0.5984, 0.8889], ["O", 0.4585, 0.7105, 0.7387], ["Be", 0.8461, 0.1609, 0.6339], ["O", 0.4518, 0.3212, 0.9632], ["O", 0.1207, 0.6176, 0.9763], ["O", 0.4318, 0.3143, 0.7382], ["Be", 0.7502, 0.0569, 0.8997], ["Be", 0.186, 0.6371, 0.5392], ["O", 0.9992, 0.4739, 0.7049], ["O", 0.9419, 0.8206, 0.875], ["O", 0.5186, 0.3788, 0.5725], ["O", 0.18, 0.8607, 0.9329], ["Be", 0.7541, 0.0077, 0.6917], ["Be", 0.3496, 0.6446, 0.8955], ["Be", 0.4526, 0.8913, 0.6295], ["Be", 0.5468, 0.913, 0.8363], ["Be", 0.2447, 0.9931, 0.6049], ["Be", 0.9512, 0.9019, 0.5193], ["O", 0.5657, 0.8839, 0.7855], ["O", 0.2014, 0.3949, 0.834], ["O", 0.1988, 0.4616, 0.6625], ["O", 0.2559, 0.4571, 0.9568], ["Be", 0.9107, 0.9235, 0.7519], ["O", 0.5163, 0.2153, 0.6348], ["O", 0.0493, 0.233, 0.9505], ["Be", 0.1683, 0.5444, 0.9322], ["O", 0.0276, 0.6126, 0.8411], ["O", 0.1171, 0.8547, 0.8345], ["Be", 0.544, 0.1155, 0.5212], ["Be", 0.0796, 0.5114, 0.7477], ["Be", 0.156, 0.8589, 0.5572], ["O", 0.7151, 0.0664, 0.8503], ["Be", 0.27, 0.4702, 0.5059], ["Be", 0.5714, 0.684, 0.8519], ["Be", 0.3206, 0.5464, 0.5877], ["Be", 0.1301, 0.3944, 0.6989], ["O", 0.3135, 0.2091, 0.836], ["Be", 0.1987, 0.2488, 0.863], ["O", 0.1904, 0.4013, 0.7468], ["Be", 0.1265, 0.8853, 0.7851], ["Be", 0.9829, 0.1412, 0.9128], ["O", 0.833, 0.3379, 0.9757], ["Be", 0.9385, 0.3068, 0.7765], ["Be", 0.0428, 0.3248, 0.5742], ["O", 0.606, 0.1364, 0.5642], ["O", 0.6573, 0.165, 0.9758], ["O", 0.992, 0.0353, 0.5125], ["Be", 0.6273, 0.6181, 0.9312], ["O", 0.909, 0.394, 0.5719], ["O", 0.8781, 0.9637, 0.7071], ["O", 0.4302, 0.0708, 0.7501], ["O", 0.6157, 0.6534, 0.8019], ["Be", 0.6415, 0.2292, 0.6536], ["O", 0.3502, 0.5179, 0.5417], ["Be", 0.7019, 0.8862, 0.6072], ["O", 0.7803, 0.2447, 0.5205], ["O", 0.2071, 0.9966, 0.5519], ["O", 0.8277, 0.5695, 0.7688], ["O", 0.2267, 0.1382, 0.4946], ["Be", 0.6964, 0.55, 0.7927], ["O", 0.1497, 0.0425, 0.6404], ["O", 0.2448, 0.9528, 0.785], ["O", 0.3968, 0.7758, 0.6042], ["O", 0.7949, 0.833, 0.5762], ["Be", 0.8624, 0.4704, 0.7296], ["Be", 0.5462, 0.37, 0.7191], ["Be", 0.5625, 0.3504, 0.8092], ["Be", 0.394, 0.1586, 0.6362], ["Be", 0.366, 0.0891, 0.8523], ["Be", 0.4704, 0.5794, 0.7327], ["O", 0.431, 0.0596, 0.5353], ["Be", 0.3269, 0.4025, 0.7387], ["O", 0.8767, 0.6205, 0.9121], ["O", 0.4445, 0.4137, 0.8199], ["O", 0.0835, 0.2627, 0.6941], ["Be", 0.2695, 0.7415, 0.6201], ["O", 0.2338, 0.282, 0.9115], ["Be", 0.9334, 0.5812, 0.6734], ["O", 0.2803, 0.2298, 0.645], ["Be", 0.7941, 0.3738, 0.8289], ["Be", 0.2947, 0.0428, 0.752], ["O", 0.7948, 0.5396, 0.691], ["Be", 0.9315, 0.5399, 0.8109]]}, "definitions": "The barrier for holes is the channel's valence edge less the insulator's, and that for electrons is the insulator's conduction edge less the channel's. By our own rule, the glass's valence edge passes over one filled level for every 20 anions, which in oxides usually puts it 0.2 to 0.7 eV under the highest, and with nitrogen can put it further. Its conduction edge passes over up to as many empty levels that are spread over fewer than ten atoms.", "run_times": ["r²SCAN and HSE06 on the channel's crystal in our DFT code (8 atoms): 46 s on 16 vCPUs (Intel Xeon).", "melt, quench and vibrations of the glass with PET-MAD, 6 runs (152 atoms): 3,662 to 5,825 s each on 4 vCPUs (AMD EPYC).", "r²SCAN relaxation of the glass in our DFT code, 6 runs (152 atoms): 61 to 230 s each on 16 vCPUs (AMD EPYC, Intel Xeon).", "levels of the glass in our DFT code, once with HSE06 and twice with dielectric-dependent PBE0, 6 runs (152 atoms): 126 to 235 s each on 16 vCPUs (AMD EPYC, Intel Xeon).", "melt and quench of the insulator on the channel with PET-MAD, 10 runs (292 atoms): 819 to 1,853 s each on 16 vCPUs (AMD EPYC, Intel Xeon).", "r²SCAN relaxation of the stack in our DFT code, 10 runs (292 atoms): 144 to 380 s each on 16 vCPUs (AMD EPYC)."]}